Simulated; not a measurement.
{"formula": "La3EuO4Cl4", "space_group": "Pmm2", "property": "relaxed structure and formation energy", "method": {"name": "r²SCAN", "program": "dft", "known_error": "On oxides and halides in our tests, it missed measured formation enthalpies by 0.07 eV per atom and volumes by 1% on average. Its competing phases and elements may have used any of our builds. Put on one zero, their energies agreed within 0.13 meV per atom in nine of ten, but about one magnetic run in fifty ended in another state."}, "notes": ["A learned potential took the relaxation's first steps, and DFT finished it. No distortion of lower symmetry was looked for, except any that an order of spins or orbitals brings, so the crystal may be unstable against one.", "The hull is built from a list of measured and predicted phases of these elements, in the same method. Most of those were relaxed by a learned potential and then loosely by DFT, which in a few left the potential's cell as it was.", "A label such as La1 counts that element's sites, in the structure's order.", "Our list of phases has no other structure of this formula, so none was compared.", "r²SCAN puts Eu's filled 4f levels too high, which narrows the gap of a compound of divalent Eu or closes it, and its volume can be 5% too small. It also binds trivalent Eu too weakly, by about 0.6 eV for each Eu atom beyond its usual error, in our test against measurement.", "Beside the open 4f shell of trivalent Ce, Eu or Yb, the gap in r²SCAN usually opens at the 4f levels, and was 4 to 8 times too narrow in our tests on five oxides.", "r²SCAN can choose the wrong magnetic order, or give one to a crystal that really has none."], "caution": "Some of these results are doubtful; see the notes after them.", "structure": {"cell": {"a": 4.076, "b": 8.146, "c": 6.937}, "sites": [["La", "1a", 0, 0, 0], ["La", "2h", 0.5, 0.2521, 0.3536], ["Eu", "1b", 0, 0.5, 0.0108], ["O", "1c", 0.5, 0, 0.177], ["O", "1d", 0.5, 0.5, 0.1748], ["O", "2g", 0, 0.2555, 0.1759], ["Cl", "1a", 0, 0, 0.5452], ["Cl", "1b", 0, 0.5, 0.5513], ["Cl", "2h", 0.5, 0.2538, 0.8115]], "relaxed_in": "r²SCAN", "before_relaxation": {"source": "a guess, made by putting other elements into another crystal's structure, and relaxing or resizing it with learned potentials", "space_group": "Pmm2", "cell": {"a": 4.074, "b": 8.15, "c": 6.917}, "sites": [["La", "1a", 0, 0, 0], ["La", "2h", 0.5, 0.252, 0.3533], ["Eu", "1b", 0, 0.5, 0.0093], ["O", "1c", 0.5, 0, 0.1771], ["O", "1d", 0.5, 0.5, 0.1764], ["O", "2g", 0, 0.253, 0.1772], ["Cl", "1a", 0, 0, 0.5467], ["Cl", "1b", 0, 0.5, 0.5522], ["Cl", "2h", 0.5, 0.2547, 0.8126]]}}, "values": {"formation_energy_eV_per_atom": -3.349, "energy_above_hull_meV_per_atom": 7, "cohesive_energy_eV_per_atom": 5.89, "band_gap_eV": 0.33, "gap_is_direct": false, "least_direct_gap_eV": 0.37, "density_g_per_cm3": 5.58, "volume_Å3_per_atom": 19.19, "magnetic_order": "ferromagnetic", "kind_of_order_is_decided_in_this_method": false, "net_moment_μB_per_formula_unit": 6.0, "dimensions_of_bonding": 3, "is_polar": true, "nearest_neighbours_Å": {"Eu–O": 2.3, "La–O": 2.37, "La–Cl": 3.15, "Eu–Cl": 3.18}, "neighbours": {"La1 and La2": "4 O at 2.37 to 2.41 Å and 5 Cl at 3.15 to 3.18 Å [1 more Cl at 3.76 to 3.78 Å]", "Eu": "4 O (2 at 2.30 and 2 at 2.33 Å) and 5 Cl (4 at 3.18 and 1 at 3.19 Å) [1 more Cl at 3.75 Å]", "O1": "4 La (2 at 2.38 and 2 at 2.39 Å)", "O2": "2 Eu at 2.33 Å and 2 La at 2.37 Å", "O3": "1 Eu at 2.30 Å and 3 La (2 at 2.38 and 1 at 2.41 Å)", "Cl1": "5 La (1 at 3.15 and 4 at 3.18 Å)", "Cl2": "4 La at 3.18 Å and 1 Eu at 3.19 Å", "Cl3": "2 Eu at 3.18 Å and 3 La at 3.18 Å"}, "shortest_distances_of_other_pairs_Å": {"La–Eu": 3.73, "La–La": 3.79}, "lowest_mixture_of_other_formulas": [{"formula": "LaOCl", "space_group": "P4/nmm", "share_of_atoms": 0.75, "formation_energy_eV_per_atom": -3.51, "structure_is_from": "the Materials Project"}, {"formula": "EuOCl", "space_group": "P4/nmm", "share_of_atoms": 0.25, "formation_energy_eV_per_atom": -2.894, "structure_is_from": "the Materials Project"}], "energy_above_that_mixture_meV_per_atom": 7}, "notes_on_the_results": {"notes": ["Through its 4 O and 5 Cl, La1 shares faces with 2 La and 2 Eu, edges with 8 La, and corners with 4 Eu. Through its 4 O and 5 Cl, La2 shares faces with 4 La, edges with 4 La and 4 Eu, and corners with 4 La. Through its 4 O and 5 Cl, Eu shares faces with 2 La and 2 Eu, edges with 8 La, and corners with 4 La.", "The formation energy is relative to double hcp La, distorted bcc Eu (antiferromagnetic in r²SCAN), O₂ molecules and Cl₂ molecules.", "The relaxed crystal is itself among the listed phases, one built by analogy with a form of La₃GdO₄Cl₄.", "Its Eu has a moment of about 6 μB, which marks it as trivalent, or nearly so. The real trivalent ion has no moment in its ground state, since its orbital moment, which is left out here, cancels its spin. r²SCAN also puts its one empty majority-spin 4f level at or just above the Fermi level, which closes any real gap or makes it far too narrow.", "The magnetic order is undecided, since the lowest states are too close to rank with confidence.", "The band gap is indirect, from the zone-boundary point k = (0, 0.5, 0.5) to Γ. Both edges of the gap belong to the majority spin. The least direct gap within one spin lies at the zone-boundary point k = (0, 0.5, 0.5). Here k is in the reciprocal axes of the conventional cell."]}, "run_times": {"relaxation_and_ground_state": ["The learned potential PET-OMat, first guess at the structure, which DFT may not use (12 atoms): 8 s on 4 vCPUs (Intel Xeon).", "r²SCAN single point, 6 runs (12 atoms, spin-polarised): from 13 s (90 k-points, light settings) to 29 s (96 k-points, light settings) on 4 vCPUs, summing to 2.0 min.", "r²SCAN single point, 10 runs (spin-polarised): from 14 s (24 atoms, 45 k-points, light settings) to 41 s (24 atoms, 100 k-points) on 16 vCPUs (Intel Xeon), summing to 3.6 min.", "r²SCAN relaxation (12 atoms, 90 k-points, spin-polarised, 7 steps): 22 s on 16 vCPUs (Intel Xeon).", "r²SCAN single point with band energies, 3 runs (12 atoms, 200 k-points, spin-polarised): from 26 s (bands at 7 k-points) to 65 s (bands at 117 k-points) on 16 vCPUs (Intel Xeon), summing to 2.0 min.", "Together these used 1.7 vCPU-hours."]}}